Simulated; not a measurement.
{"formula": "WO2F", "space_group": "C2/c", "property": "band gap and magnetic moments under pressure", "method": {"name": "r²SCAN+U (U = 3 eV on W), from cells of slightly less and more volume with the shape and atoms relaxed, at 0 K", "program": "dft", "known_error": "In our tests of r²SCAN on nine mostly stiff crystals without moments, the gap's dE/d ln V was on average 1.0 eV from the measured one and its dE/dP 7 meV per GPa, though a soft crystal's error per GPa can be many times that, and those tests say nothing of a magnet's slopes."}, "notes": ["The slopes leave out spin–orbit coupling, which can change them.", "The remaining notes are on the crystal's structure and ground state.", "The gap in r²SCAN+U may be too narrow, but a U on Mo or W can also open a gap in a crystal that is really a metal.", "The magnetic orders were compared without spin–orbit coupling, which is strong on W, and can change which is lowest.", "r²SCAN+U can choose the wrong magnetic order, or give one to a crystal that really has none.", "A U can give moments to a compound with one d electron that really has none, as it does the metal SrVO₃, and VO₂, whose ions really pair."], "caution": "Some of these results are doubtful; see the notes after them.", "values": {"gap_slope_with_pressure_meV_per_GPa": null, "gap_slope_with_log_volume_eV": null, "least_direct_gap_slope_with_log_volume_eV": null, "log_moment_slope_with_log_volume": null, "hydrostatic_bulk_modulus_GPa": null}, "structure": {"cell": {"a": 9.743, "b": 5.394, "c": 5.4, "beta": 123.5}, "sites": [["W", "4c", 0.25, 0.25, 0], ["O", "8f", 0.2427, 0.0094, 0.7514], ["F", "4e", 0, 0.7282, 0.25]], "relaxed_in": "r²SCAN+U (U = 3 eV on W)", "starting_structure": "a calculated one from the Materials Project"}, "ground_state": {"method": "r²SCAN+U", "program": "dft", "energy_above_hull_meV_per_atom": 60, "band_gap_eV": 0.51, "band_gap_with_spin_orbit_eV": 0.5, "magnetic_order": "antiferromagnetic"}, "notes_on_the_results": {"notes": ["Under pressure the structure rearranges, with atoms moving by up to 0.20 Å, so the numbers that follow may be far off, and don't count as results. With 2% less and more volume (steps of 0.02 in ln V), and the shape and atoms relaxed, in the same magnetic order, the pressure changes by +0.63 and −2.86 GPa, which is a bulk modulus of 87.3 GPa. Each 1% of volume changes a by 0.45%, b by 0.30% and c by 0.18%, and the angles too. The r²SCAN+U gap changes by +28 meV when squeezed and by +105 meV when stretched. Those make no single slope. The squeezed side alone gives a dE/d ln V of −1.39 eV and the stretched side 5.27, and neither counts as a result. The least direct gap changes by +11 meV when squeezed and by +69 meV when stretched. Those make no single slope. The squeezed side alone gives a dE/d ln V of −0.54 eV and the stretched side 3.45, and neither counts as a result. The integral of the spin density's size, which is 0.30 μB per atom, changes by −0.39% when squeezed and by +1.08% when stretched. Those make no single slope, as where the spin state changes. The squeezed side alone gives a d ln m/d ln V of 0.19 and the stretched side 0.54, and neither counts as a result.", "Its elastic constants didn't settle whether the structure is mechanically stable, and these results are for it with its symmetry kept.", "The remaining notes are on the crystal's structure and ground state.", "The crystal lies 60 meV per atom above another structure of this formula, one from the Materials Project in space group Imm2.", "The lowest calculated mixture of competing phases rests on the fitted energy of W, with which that metal's compounds are usually off by 0.1 eV for each of its atoms, and seldom by over 0.3. Alloys and other metal-rich compounds of W are left out in r²SCAN+U, and one of them might lower the mixture."]}, "run_times": {"this_property": ["r²SCAN+U relaxation in a fixed cell, 9 runs (16 atoms, 150 k-points, spin-polarised): from 12 s (1 step) to 35 s (6 steps) on 16 vCPUs (AMD EPYC), summing to 4.2 min.", "r²SCAN+U single point with band energies, 3 runs (16 atoms, 150 k-points, spin-polarised): from 12 s (bands at 45 k-points) to 23 s (bands at 68 k-points) on 16 vCPUs (AMD EPYC), summing to 52 s.", "Together these used 82 vCPU-minutes."]}}